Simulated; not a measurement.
{"property": "adsorption energy", "adsorbate": "Zr(NEtMe)4", "adsorbate_name": "tetrakis(ethylmethylamido)zirconium", "adsorbate_formula": "C12H32N4Zr", "surface": "Ru(0001), with a full layer of H in fcc hollows", "series": ["Adsorption of compounds of Zr on Ru(0001), with a full layer of H in fcc hollows, changing the ligands", "Adsorption of Zr(NEtMe)4 on Ru(0001), changing how the surface is ended"], "definition": "The energy of the slab with one adsorbate, less those of the relaxed clean slab and the free adsorbate, so that a negative one means binding. It has no zero-point, thermal or spin–orbit term.", "method": "Plane-wave PAW DFT, with a dipole correction and Gaussian smearing of 0.2 eV, extrapolated to none. r²SCAN+rVV10 relaxed the slabs at a cutoff of 570 eV with a shifted 2×2 mesh, and their energies are single points with a shifted 3×3 mesh. rev-vdW-DF2 and vdW-DF2 each relaxed the lowest structure and its references again, with no search of its own (so a looser form may be lower in it) and with the slab scaled to its own lattice, at 510 eV (570 for vdW-DF2). The free adsorbate is in a box, at Γ with 0.01 eV of smearing, relaxed from a conformer that the learned potential OrbMol chose. The DFT code's cutoffs are the middle of a smooth edge, and its single points have its search for lower electronic states. The slab's runs have no spin.", "slab": "The slab was cut from the bulk crystal, with 4 atomic layers. The lowest 2 are held at the bulk's places. Its pattern was then repeated in a wider cell. Its cell has 100 Ru and 25 H, and one adsorbate on one side, which is 0.63 per nm².", "search": "The learned potential PET-MAD with D3 and another learned potential proposed poses from 240 starts and 48 further moves. DFT took a few steps in 10 trials, and went on to relax 4. The search was for the whole molecule, and didn't look for its reactions, whose products may lie much lower. Starts were put in contact, so a barrier may lie between the gas and a structure here.", "known_errors": "This sort of face wasn't checked against measurements. On others r²SCAN+rVV10 mostly bound small adsorbates too strongly, with mean errors of 23% for atoms, radicals and CO on bare metals, 31% for other molecules there and 41% on bare conducting compounds. Against the RPA on its own structures, on Cu, Ru, Mo and TiN, r²SCAN+rVV10 bound molecules more strongly by 0.42 eV on average (44%, in 38 cases), and atoms and radicals by 0.45 eV (12%, in 17). rev-vdW-DF2 did so by 21% and 13%. In 70 random cases, two searches that were at least as thorough as this one differed by over 0.05 eV in five (by up to 1.2 eV, or about 50%), and in a sixth only one of them found a minimum with the molecule whole. So a lower structure is missed in a few per cent or more. In 25 cases, 1.3 to 2 times the area moved the energy by 0.02 eV on average (1%), and 0.19 at most. On ten metallic faces two more held layers moved CO's and O's energies by 0.06 eV on average (2%), and by 0.13 at most.", "adsorption_energy_eV": {"r²SCAN+rVV10": -1.2, "rev-vdW-DF2": -1.0, "vdW-DF2": -0.91}, "agreement": "The 3 functionals agree on the sign. They span 0.29 eV, or 24% of r²SCAN+rVV10's value.", "log10_of_the_desorption_rate_per_s": {"about": "Only an estimate, which takes the binding energy for the barrier. Its prefactor of 1e16 per second is assumed, and could be off by two or three powers of ten. Each 0.1 eV of error in the energy is about another, and r²SCAN+rVV10 mostly binds too strongly, so the true rate is probably higher, and may lie outside the range. A reaction may come first.", "150 °C": {"r²SCAN+rVV10": 2, "range_over_the_functionals": [2, 5]}, "300 °C": {"r²SCAN+rVV10": 5, "range_over_the_functionals": [5, 8]}}, "in_r²SCAN+rVV10": {"geometry": {"about": "A bond here is a distance within 0.4 Å of the sum of two covalent radii, or 0.3 Å with H.", "binding": "No atom of it is within bonding distance of the surface, and it has no ordinary hydrogen bond.", "pair_that_comes_nearest_to_a_bond_ang": {"adsorbate H to surface Ru": 2.8}, "height_of_its_lowest_C_over_the_outermost_Ru_ang": 3.72, "its_most_changed_bonds_free_and_adsorbed_ang": {"Zr–N": [[2.076, 2.126], [2.072, 2.095], [2.063, 2.042], [2.054, 2.049]], "C–H": [[1.104, 1.092], [1.101, 1.09], [1.095, 1.105], [1.095, 1.102]]}, "largest_move_in_the_slab_but_for_H_ang": {"Ru": 0.01}, "shortest_distance_to_its_periodic_images_ang": 5.06}, "parts_of_the_energy_eV": {"straining_the_slab": 0.01, "straining_the_adsorbate": 0.3, "between_its_periodic_images_without_the_slab": -0.01, "joining_the_two_in_those_shapes": -1.5}, "rVV10's_term_within_the_whole_eV": -1.08, "bader_charges_e": {"net_on_the_adsorbate's_atoms": 0.15}, "dipole_of_the_free_adsorbate_debye": 0.41, "work_function_clean_and_covered_eV": [5.08, 4.38], "d_band_centre_of_the_clean_site_from_the_fermi_level_eV": {"Ru": -1.81}, "other_relaxed_structures": [{"binding": "No atom of it is within bonding distance of the surface, and it has no ordinary hydrogen bond.", "energy_from_the_same_zero_eV": -1.17}], "structure": {"about": "In Å, from the slab's nearest atom, with z along the outward normal.", "cell_ang": [[13.485, 0.0, 0.0], [-6.743, 11.678, 0.0], [0.0, 0.0, 31.0]], "adsorbate": ["Zr -2.64 1.13 3.49", "C -4.32 0.55 7.19", "C -3.71 -0.32 6.11", "N -2.64 0.32 5.37", "C -1.40 0.41 6.12", "H -3.58 0.88 7.93", "H -4.78 1.44 6.75", "H -5.10 0.01 7.73", "H -4.49 -0.61 5.40", "H -3.33 -1.26 6.56", "H -0.61 0.85 5.50", "H -1.49 1.04 7.01", "H -1.05 -0.58 6.44", "C -1.72 5.22 2.95", "C -2.70 4.05 2.85", "N -2.68 3.13 3.97", "C -2.91 3.76 5.25", "H -0.70 4.89 3.13", "H -2.01 5.90 3.76", "H -1.74 5.80 2.03", "H -3.71 4.46 2.70", "H -2.48 3.49 1.93", "H -2.09 4.44 5.53", "H -3.00 3.01 6.03", "H -3.83 4.36 5.25", "C 0.56 2.49 2.86", "C 0.54 0.98 2.73", "N -0.78 0.40 2.77", "C -0.67 -1.04 2.73", "H 0.14 2.81 3.82", "H -0.04 2.95 2.06", "H 1.57 2.87 2.77", "H 1.04 0.69 1.78", "H 1.17 0.53 3.52", "H -1.65 -1.53 2.74", "H -0.10 -1.43 3.59", "H -0.16 -1.39 1.82", "C -5.83 2.47 2.96", "C -5.82 0.96 2.84", "N -4.49 0.38 2.86", "C -4.59 -1.06 2.71", "H -6.86 2.84 2.91", "H -5.27 2.93 2.14", "H -5.38 2.80 3.90", "H -6.33 0.67 1.91", "H -6.42 0.51 3.65", "H -5.08 -1.34 1.76", "H -5.19 -1.51 3.51", "H -3.61 -1.54 2.71"], "nearest_atoms_of_the_slab": ["H 0.00 0.00 0.00", "H -5.37 0.01 0.00", "H -2.69 4.67 -0.01", "H -4.01 -2.35 0.01", "H -1.35 -2.35 0.01", "H -1.33 7.01 0.01", "H 1.37 2.34 0.01", "H -1.33 2.33 0.02", "H -4.03 2.33 0.02", "H 2.72 -0.01 0.02", "H 1.38 -2.35 0.02", "H -6.73 2.34 0.02", "H -6.74 -2.35 0.02", "H -8.08 -0.01 0.02", "H 0.02 4.67 0.02", "H -5.38 4.67 0.02", "Ru -5.38 -1.57 -1.02", "Ru 1.37 0.77 -1.01", "Ru 0.02 -1.57 -1.01", "Ru -6.73 0.77 -1.01", "Ru -2.68 3.11 -1.01", "Ru 0.01 3.11 -1.01", "Ru -1.33 5.45 -1.02", "Ru -5.38 3.11 -1.01", "H -2.69 -0.03 0.04", "H -4.03 7.00 0.02", "H 2.71 4.67 0.02", "Ru -4.03 0.77 -1.00"]}}, "as_the_other_functionals_relaxed_it": {"rev-vdW-DF2": {"lattice_longer_by_percent": 0.5, "distance_from_its_H_to_Ru_ang": 2.82}, "vdW-DF2": {"lattice_longer_by_percent": 3.6, "distance_from_its_H_to_Ru_ang": 3.09}}, "orbital_levels_from_the_vacuum_eV": {"about": "An empty level within 1.2 eV of the vacuum is left out.", "r²SCAN+rVV10": {"free_adsorbate": {"highest_filled": -4.65}}}, "runs_below": "They are those on the slab with its adsorbate, and any that ran out of memory. The references' had like inputs, and are left out with their warnings. The first steps were stopped after six on purpose, which the DFT code can call a failure.", "run_times": ["relaxations with a learned potential, and not DFT (174 atoms): 63 s on one shared H100.", "search for poses with the learned potential PET-MAD-S 1.6.0 and D3 (174 atoms): 2,876 s on 16 vCPUs (Intel Xeon).", "run in the DFT code that needed more memory, 10 runs: 128 to 725 s each on 8 vCPUs (AMD EPYC, Intel Xeon).", "r²SCAN+rVV10 first steps from several poses in the DFT code, 3 runs (174 atoms): 1,683 to 5,612 s each on 16 vCPUs (AMD EPYC, Intel Xeon).", "r²SCAN+rVV10 relaxation, 4 runs (174 atoms): 550 to 1,673 s each on 16 vCPUs (AMD EPYC, Intel Xeon).", "r²SCAN+rVV10 single point, 4 runs (174 atoms): 434 to 1,210 s each on 32 vCPUs (AMD EPYC, Intel Xeon).", "rev-vdW-DF2 relaxation (174 atoms): 1,087 s on 16 vCPUs (Intel Xeon).", "rev-vdW-DF2 single point (174 atoms): 196 s on 32 vCPUs (Intel Xeon).", "vdW-DF2 relaxation (174 atoms): 634 s on 16 vCPUs (AMD EPYC).", "vdW-DF2 single point (174 atoms): 367 s on 32 vCPUs (Intel Xeon)."]}